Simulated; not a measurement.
{"formula": "Ca5Ga2Sb6", "space_group": "Pbam", "property": "point defect", "of": {"defect": "O on Sb's site", "site": ["Sb", "4h", 0.0242, 0.4002, 0.5]}, "method": {"name": "HSE06 supercell at one k-point, with the atoms held where r²SCAN+rVV10 left them after a search in PBEsol, and corrected for its size", "program": "VASP 6.6.1, with our DFT code for the band gap and the permittivities, and pydefect 0.10.1 for the correction"}, "notes": ["Only the nearest neighbours are listed, so longer bonds may be left out.", "The remaining notes are on the crystal's structure and ground state.", "The ground state's band edges weren't searched for again with spin–orbit coupling, so its gap with that may be too wide. The ground state's two gaps alone don't show whether spin–orbit coupling has inverted the bands."], "caution": "Some of these results are doubtful; see the notes after them.", "structure": {"cell": {"a": 12.056, "b": 13.959, "c": 4.439}, "sites": [["Ca", "2a", 0, 0, 0], ["Ca", "4g", 0.0914, 0.2475, 0], ["Ca", "4g", 0.1726, 0.516, 0], ["Ga", "4h", 0.1704, 0.7113, 0.5], ["Sb", "4g", 0.1624, 0.8219, 0], ["Sb", "4h", 0.0242, 0.4002, 0.5], ["Sb", "4h", 0.1553, 0.0922, 0.5]], "relaxed_in": "r²SCAN+rVV10", "starting_structure": "a calculated one from the Materials Project"}, "values": {"host_band_gap_eV": 0.37, "stable_charges": null, "transition_levels": [{"charges": "0/-1", "above_valence_band_eV": null, "below_conduction_band_eV": null}]}, "ground_state": {"method": "r²SCAN+rVV10", "program": "our DFT code", "energy_above_hull_meV_per_atom": 0, "magnetic_order": "none"}, "notes_on_the_results": {"notes": ["Charges from +1 to −1 were calculated, in a supercell of 78 atoms whose images lie 12.1 Å apart. There, at one mean-value k-point, away from Γ, VASP relaxed twelve defect structures with PBEsol, and then, with r²SCAN+rVV10, the best at each charge that the defect held. A relaxation stops, often at its first step in the second functional, once it is predicted to gain under 4 meV more in the first or 8 meV in the second, and that gain is counted. One that runs out of steps may have up to 50 meV left. The size correction (after Kumagai and Oba) uses a static permittivity of 17 to 21 by axis, from our DFT code's perturbation theory with r²SCAN. That functional gives this crystal a direct gap of only 0.14 eV, so the permittivity is a rough one, from a coarse k-mesh that avoids the points of high symmetry. Of three sites it is on the one that is lowest at a charge of +1, by 0.64 and 1.35 eV in PBEsol. Its other charges were started only there, and on another site its levels may differ.", "VASP then ran HSE06 on two of the defect's structures and on the perfect cell, with the atoms held. Those are the states that were stable in r²SCAN or might become so, and the hybrid hasn't tested any other charge. The valence-band top is the perfect cell's highest level, moved by r²SCAN's step from its k-point to the true top, and the gap of 0.4 eV is HSE06's by our DFT code. These values leave out spin–orbit coupling, which narrows the ground state's gap by 0.04 eV.", "As the Fermi level rises through the gap, the defect's charge seems to go from 0 to −1. (0/−1) isn't settled, and came out shallow: no deeper state of its hole was found, and a hydrogen-like model with a calculated band mass of 0.39 free-electron masses binds it by roughly 0.016 eV. No positive state was found to be stable in the gap.", "Counting from the valence-band top, the study from r²SCAN+rVV10's energies, in the same gap, has (0/−1) shallow, about 0.016 eV from the valence-band top by a hydrogen-like model. Not all of that study's levels are settled.", "At a charge of −1, it has 1 Ga at 1.90 Å and 2 Ca at 2.19 Å, where Sb had 1 Ga at 2.82 Å, 1 Sb at 2.85 Å and 4 Ca at 3.18 to 3.28 Å (of which 2 Ca are now 4.30 Å away and 1 Sb is now 3.75 Å away), and lies 1.3 Å off the site.", "In HSE06 some of the charge is in a band at a charge of 0, so that state is left out.", "These further numbers aren't settled. A state at a charge of 0 isn't counted, since some of the charge is in a band. If it is counted, then by HSE06's own states, at 0 and −1, (0/−1) lies 0.17 eV inside the valence band. The energy of so spread a hole depends on the cell. At its one k-point, the perfect crystal's highest filled level lies 0.29 eV below the valence-band top, and the hole gains up to 0.06 eV by exchange with itself.", "The study in r²SCAN has this doubt. By a count of its electrons it could be a donor, but no run at a positive charge gave a state that is counted. r²SCAN's valence band lies above HSE06's, and may cover a donor level. So any level near that band may be wrong, and a positive charge may be stable.", "The remaining notes are on the crystal's structure and ground state.", "In r²SCAN+rVV10, a gap as narrow as this crystal's is often half the real one, or less."], "on_the_method": {"known_error": "Twenty donors' levels were 0.13 eV from measured ones on average, but the eight deeper than 0.1 eV were 0.3 off and the worst 1.2."}}, "run_times": {"this_property": ["Our DFT code, r²SCAN single point (26 atoms, 12 k-points): 32 s on 4 vCPUs (AMD EPYC).", "Our DFT code, r²SCAN single point (26 atoms, 81 k-points): 24 s on 16 vCPUs (AMD EPYC).", "Our DFT code, r²SCAN single point with band energies, 4 runs (26 atoms, 40 k-points): from 21 s (bands at 7 k-points) to 43 s (bands at 71 k-points) on 16 vCPUs (AMD EPYC), summing to 1.8 min.", "Our DFT code, HSE06 single point with band energies, 3 runs (26 atoms, 12 k-points): from 6.2 min (bands at 3 k-points) to 8.9 min (bands at 6 k-points) on 32 vCPUs (AMD EPYC), summing to 22 min.", "Our DFT code, r²SCAN single point with band energies (26 atoms, 32 k-points, bands at 4 k-points): 18 s on 16 vCPUs (AMD EPYC).", "Our DFT code, r²SCAN DFPT permittivity and Born charges with their ground state (26 atoms, 12 k-points): 11 min on 16 vCPUs (AMD EPYC).", "Our DFT code, r²SCAN DFPT Γ-point phonons with their ground state (26 atoms, 12 k-points): 43 min on 16 vCPUs (AMD EPYC).", "pydefect, finite-size charge corrections, 12 runs: 2 to 3 s each on 4 vCPUs (AMD EPYC), summing to 29 s.", "Its runs, timed or not, include those on the perfect crystal, and the semilocal search for the defect's structures."]}}